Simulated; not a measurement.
{"formula": "ZrAuZn11", "space_group": "C2/m", "property": "optical response and colour of a metal", "method": {"name": "r²SCAN", "program": "dft", "known_error": "In our tests on 21 metals, its reflectance near 633 nm missed the measured one by 4 percentage points in the median, but by 19 to 28 in copper, TiN and AuAl₂, and in an earlier test by 38 in VN."}, "notes": ["The spectrum is that of independent particles, without local fields or spin–orbit coupling. The free electrons' damping isn't calculated, but taken as 0.1 eV. The transitions between bands are smeared by 0.1 eV, and their lifetimes, which would smooth peaks and dips, are left out.", "A reflectance is a flat surface's at normal incidence, and the colour is that of its mirror reflection in daylight. They and ε are means over polarisations. The film is free-standing and has that mean ε, and the sunlight is AM1.5G. The sphere is far smaller than the wavelength, and a value for a range is a mean over photon energy. The dip is the lowest clear local minimum from 390 to 750 nm, and its place is only rough.", "The lowest plasmon is taken as the first energy at which ε₁ rises through zero with an ε₂ under 2, or under 5 if that zero is sharp. The strongest peak of energy loss can lie far higher. Over 8 eV ε₁ often grazes zero, so the plasmon can be many eV wide, and another zero could have counted. Its energy hasn't been tested against measurement."], "structure": {"cell": {"a": 5.17, "b": 12.232, "c": 6.672, "beta": 112.65}, "sites": [["Zr", "2a", 0, 0, 0], ["Au", "2c", 0, 0, 0.5], ["Zn", "2d", 0, 0.5, 0.5], ["Zn", "4e", 0.25, 0.25, 0], ["Zn", "8j", 0.0946, 0.3931, 0.2082], ["Zn", "8j", 0.1806, 0.1777, 0.3489]], "relaxed_in": "r²SCAN", "starting_structure": "a calculated one from the Alexandria database"}, "values": {"unscreened_plasma_energy_of_free_electrons_eV": 5.02, "least_unscreened_plasma_energy_over_polarisations_eV": 4.17, "polarisation_of_plasmon_and_onset": "in the direction in which the crystal conducts best", "lowest_plasmon_eV": 12.91, "interband_onset_eV": null, "reflectance_percent": {"450 nm": 58, "550 nm": 55, "633 nm": 58, "650 nm": 58}, "permittivity_at_633_nm": {"ε1": -0.54, "ε2": 25}, "dip_in_reflectance": {"wavelength_nm": 520, "reflectance_percent": 54}, "interband_ε2": {"0.5 eV": 77, "0.75 eV": 58, "1 eV": 40, "1.25 eV": 29, "1.5 eV": 26, "2 eV": 24, "3 eV": 27, "5 eV": 5.4}, "plasmonic_quality_−ε1/ε2_at_633_nm": 0.02, "colour_CIELAB": {"L*": 79, "a*": 4, "b*": -2, "C*": 4}, "sunlight_absorbed_by_an_opaque_piece_percent": 37, "daylight_through_a_10_nm_film_percent": 19, "width_of_hyperbolic_range_eV": 0.0, "absorption_of_a_small_sphere_in_water_um2_per_um3": {"400 to 700 nm": 10, "700 to 1350 nm": 4.5}, "mean_interband_ε2_from_800_to_2500_nm": 44}, "ground_state": {"method": "r²SCAN", "program": "dft", "energy_above_hull_meV_per_atom": 19, "magnetic_order": "none"}, "notes_on_the_results": {"notes": ["The free electrons' plasma energy is 5.02 eV (6.2 at 6° from a, 4.5 nearly perpendicular to the ab plane and 4.2 along b). The plasmon is given for light polarised in the direction in which the crystal conducts best. That polarisation's ε₁ first rises through zero at 2.25 eV, but with an ε₂ of 18 that is too damped to count as a plasmon. The lowest zero that is sharp, or has little loss, is the plasmon at 12.91 eV.", "Up to 8 eV, the mean ε₂ of the transitions between bands has a local peak of 28 at 2.9 eV. For light polarised in the direction in which the crystal conducts best, the ε₂ of the transitions between bands is already over 1 at 0.3 eV, the lowest energy that is looked at, so no onset is given. A clear window, in which it stays under 1 just above the plasmon, is looked for only where the plasmon lies under 5 eV.", "At 633 nm, by axis, ε is −5.3 + 21i nearly perpendicular to the bc plane, 1.0 + 25i at 7° from c and 2.6 + 28i along b.", "The absorption of a small sphere of it in water has no strong, clear peak between 0.5 and 5 eV, but rises to 58 μm² per μm³ by 5 eV. The sphere's plasmon needs ε₁ near −3.5 and a small ε₂.", "From 1.37 eV to 2.28 eV, ε₁ is negative for one polarisation and positive for another, and that is the widest of several such stretches. But to count as hyperbolic it has to be larger in size than ε₂ in both, and no such range is 0.05 eV wide. Within that stretch it comes nearest at 1.64 eV, where ε is −8.2 + 24i at 4° from a and 4.8 + 29i along b."]}, "run_times": {"this_property": ["r²SCAN single point with independent-particle optics (13 atoms, 375 k-points, 149 bands, k·p interpolation between the k-points): 70 s on 16 vCPUs (AMD EPYC)."]}}